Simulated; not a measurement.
{"material": "amorphous SiO₂/largely crystalline HfO₂ with an oxide layer of 75% Gd and 25% B", "family": "dipole layers between amorphous silica and largely crystalline hafnia", "design": {"dopant": "B", "codopant": "Gd", "share": 75}, "added_cations_1e14_per_cm2": {"B": 1.81, "Gd": 5.44}, "method": "Learned potentials made this structure. NEP89 quenched the two films, and PET-MAD relaxed them, and then, with every mass set to 25 u, melted the middle of the stack at 5000 K, held it at 3200 K for 4.5 ps, cooled it to 1400 K in 9 ps and then to 100 K, and relaxed it. r²SCAN in VASP at 420 eV (PAW, Γ point, dipole correction) then relaxed it for up to 12 steps, towards 0.12 eV/Å. Atoms tagged 0 stayed where the potentials put them, and those tagged 2 moved as one body. A threshold shift is the vacuum step of a blank, which is the same stack with a layer of HfO₂, less this stack's. The learned potential is poor for open 4f shells, so it melted Y in place of Gd, and only the DFT relaxation tells the two apart. There Gd is trivalent, with its 4f electrons held in the core, so their levels are left out of the gap. Our DFT code has no PAW file of Eu, Gd or Yb with 4f in the core, so VASP calculated these cells. The undoped ones are our DFT code's.", "check_against_measurements": "This method missed its check: for six elements, differences between mean shifts were 0.32 V off, where 0.25 was allowed and predicting no change gives 0.44. That supports a large change's direction, and not its size. The other quantities are unchecked. No measured shift was compared for B. Measured with Gd alone, in other stacks: about −0.35 V from a cap of unknown dose, though +0.11 V without the gate's silicon overlayer (Caraveo-Frescas et al., Applied Physics Letters, 2012).", "limits": "There is no silicon channel, gate metal or fixed charge, and the layer was put at the interface by hand. The potentials have no explicit long-range electrostatics. PET-MAD's energies favour large dipoles more than r²SCAN's do, so it probably exaggerates differences between layers. The slab's free faces can set its gap. The melt's height is fixed by an assumed volume for each oxide, which the added thickness mostly repeats.", "note": "This is one small glass. Its step scatters from glass to glass by 0.6 to 1.2 V, depending on the layer, so only the mean of many is a prediction. A state's shares are of its weight inside VASP's PAW spheres, and another division would give other shares.", "zero_of_the_shifts": "The blank only adds HfO₂ to HfO₂, which should shift nothing, yet its vacuum step lies 0.26 ± 0.05 V from that of the stack with no layer, for an unknown cause. So the zero of these shifts is unsure by about that much, and those from the blank were mostly more negative than the measured ones.", "threshold_shift_of_all_cells_V": {"mean": -0.361, "standard_error": 0.087, "cells": 128, "mean_from_the_stack_with_no_layer": -0.096}, "r2SCAN": {"vacuum_step_hafnia_less_silica_eV": -1.866, "slab_gap_eV": 3.785, "highest_filled_state_shares": {"Si": 0.01, "O": 0.95, "Hf": 0.0, "Gd": 0.04, "B": 0.0}, "lowest_empty_state_shares": {"Si": 0.0, "O": 0.15, "Hf": 0.82, "Gd": 0.0, "B": 0.03}, "threshold_shift_V": -0.155, "largest_force_left_eV_per_angstrom": 0.36, "dopants": {"B": {"effective_coordination_number": 2.93, "oxygen_bond_angstrom": 1.387, "share_of_its_oxygens_on_Si": 0.17, "share_of_its_oxygens_on_Hf": 0.67}, "Gd": {"effective_coordination_number": 4.9, "oxygen_bond_angstrom": 2.276, "share_of_its_oxygens_on_Si": 0.32, "share_of_its_oxygens_on_Hf": 0.68}}, "Si_O_Si_bridges": 44, "oxygens_on_one_Si": 8, "O_O_bonds": 0}, "structure_from_the_learned_potentials": {"cell_angstrom": [10.5, 10.5, 29.0], "elements": "Si O O Si O O Si O O O O O O O O O O O Si Si O Si O O O O Si Si O O Si O O Si Si O Si O Si Si O O O O Si Si O O O O O O O Si Si O O O Si Si Si O O Si O O O Si O O O Si O Hf Hf O Hf O O O Hf O O Hf O O O O O O Hf Hf Hf O O O O Hf O Hf Hf O O Hf Hf O O Hf O Hf Hf O Hf O Hf O Hf O O O O O Hf O O Hf O O O Hf O O O O O O O O O O O Hf O Hf Gd Gd O O Gd O Gd O O O O O Gd O O B Gd B O O", "tags": "11011001011100100110111101100100010001010000011110010010001101101000101011122212211221222112121122221112122112222112111122112212112121122122111211111111111111111111", "positions_angstrom": [[5.286, 9.49, 10.882], [3.639, 6.785, 9.641], [6.627, 9.704, 5.343], [9.558, 1.435, 10.863], [5.037, 7.296, 20.14], [6.718, 4.893, 7.537], [4.509, 2.993, 8.25], [5.876, 2.934, 9.099], [7.6, 8.615, 7.635], [0.13, 1.327, 12.17], [5.47, 5.611, 11.319], [7.658, 0.673, 13.675], [5.556, 5.339, 5.2], [1.045, 4.351, 5.861], [4.095, 9.898, 9.868], [8.348, 3.036, 8.2], [1.243, 9.675, 5.474], [7.598, 4.539, 10.178], [1.493, 5.234, 11.841], [0.204, 8.68, 6.251], [4.731, 8.091, 11.668], [6.831, 1.209, 12.424], [0.439, 9.797, 15.065], [9.095, 8.45, 9.787], [4.457, 6.346, 7.32], [9.986, 0.378, 9.691], [4.196, 6.583, 11.13], [7.862, 9.688, 6.42], [9.864, 2.401, 6.164], [9.914, 2.939, 10.349], [4.021, 10.445, 8.36], [7.293, 3.114, 5.752], [2.915, 6.08, 5.227], [0.869, 3.351, 9.767], [3.371, 5.82, 8.382], [4.822, 3.277, 6.671], [7.117, 3.914, 8.781], [7.987, 1.348, 11.237], [1.555, 5.878, 6.116], [7.058, 5.822, 10.98], [3.652, 4.265, 8.8], [3.831, 10.454, 5.24], [1.917, 5.953, 7.698], [3.85, 1.557, 8.449], [6.113, 4.17, 6.198], [1.534, 2.211, 12.091], [7.06, 6.943, 9.805], [7.577, 7.507, 19.321], [5.678, 0.028, 12.038], [1.891, 1.73, 6.092], [5.171, 9.845, 7.378], [1.216, 4.854, 10.266], [8.015, 0.734, 6.909], [0.844, 2.901, 6.597], [8.168, 6.829, 13.784], [9.223, 9.119, 5.742], [2.683, 10.059, 7.524], [0.941, 3.118, 8.21], [10.456, 9.295, 9.462], [7.601, 8.352, 9.238], [2.395, 0.167, 6.038], [2.984, 5.945, 11.972], [7.868, 6.076, 12.354], [8.362, 2.306, 6.73], [0.959, 8.916, 10.646], [4.749, 7.971, 5.321], [0.517, 7.113, 5.859], [4.431, 6.442, 5.705], [6.598, 9.389, 9.963], [0.293, 8.938, 7.858], [1.916, 2.337, 10.516], [5.069, 9.499, 5.779], [2.806, 10.001, 16.4], [5.489, 3.297, 17.782], [0.761, 9.006, 19.638], [3.647, 9.069, 21.981], [4.764, 7.32, 22.269], [6.13, 0.317, 23.742], [4.46, 5.784, 14.232], [3.646, 5.574, 21.981], [4.762, 0.319, 22.267], [2.574, 8.879, 13.848], [5.382, 3.87, 15.888], [7.428, 9.063, 23.37], [3.647, 2.071, 21.979], [7.295, 3.425, 18.62], [8.898, 5.566, 21.981], [6.174, 2.063, 21.783], [8.572, 0.313, 23.792], [5.554, 9.736, 15.3], [0.071, 0.362, 16.825], [2.179, 9.067, 23.374], [6.509, 9.056, 19.7], [3.323, 3.821, 23.793], [5.04, 5.427, 18.068], [3.763, 1.574, 15.325], [8.572, 3.812, 23.791], [4.762, 3.822, 22.267], [8.577, 7.315, 23.798], [7.424, 2.062, 23.368], [2.253, 0.294, 14.587], [6.81, 7.555, 14.322], [5.188, 9.174, 18.163], [2.177, 2.07, 23.369], [0.454, 5.485, 18.855], [0.881, 3.82, 23.743], [8.899, 9.063, 21.98], [4.674, 0.196, 16.769], [1.581, 3.711, 18.515], [10.016, 7.315, 22.273], [10.012, 3.814, 22.268], [0.928, 9.058, 21.79], [7.427, 5.564, 23.37], [10.391, 0.295, 20.183], [7.924, 1.455, 18.161], [3.328, 7.322, 23.8], [0.547, 2.194, 19.576], [10.444, 7.203, 20.014], [5.144, 0.756, 20.184], [1.518, 1.057, 18.214], [6.175, 9.061, 21.786], [6.135, 7.315, 23.743], [2.309, 2.595, 16.946], [9.083, 8.165, 13.567], [6.131, 3.818, 23.741], [2.176, 5.57, 23.373], [2.092, 6.486, 18.155], [0.924, 2.063, 21.785], [2.663, 8.843, 19.321], [4.114, 5.452, 16.09], [6.175, 5.565, 21.785], [2.646, 4.222, 15.847], [0.925, 5.564, 21.787], [5.145, 3.273, 20.094], [9.782, 2.06, 17.989], [3.323, 0.321, 23.792], [8.896, 2.062, 21.977], [6.274, 1.498, 17.059], [0.885, 7.314, 23.748], [0.881, 0.319, 23.743], [1.068, 1.706, 15.614], [3.854, 7.53, 18.533], [7.685, 0.11, 19.52], [10.013, 0.314, 22.268], [4.674, 8.002, 14.183], [7.792, 9.583, 14.915], [0.267, 9.041, 17.699], [8.712, 5.887, 15.03], [4.357, 3.199, 13.911], [5.947, 2.512, 12.743], [1.606, 8.062, 16.23], [0.447, 6.605, 15.311], [10.096, 3.95, 20.109], [2.678, 1.5, 12.961], [3.966, 2.019, 17.878], [9.873, 5.62, 17.201], [6.723, 5.631, 19.613], [1.572, 3.778, 12.645], [0.459, 6.263, 12.414], [5.49, 2.012, 20.505], [0.607, 8.319, 12.724], [9.855, 6.015, 15.834], [3.842, 7.461, 16.381], [8.586, 0.137, 16.706]]}, "structure_after_r2SCAN": {"cell_angstrom": [10.5, 10.5, 29.0], "elements": "Si O O Si O O Si O O O O O O O O O O O Si Si O Si O O O O Si Si O O Si O O Si Si O Si O Si Si O O O O Si Si O O O O O O O Si Si O O O Si Si Si O O Si O O O Si O O O Si O Hf Hf O Hf O O O Hf O O Hf O O O O O O Hf Hf Hf O O O O Hf O Hf Hf O O Hf Hf O O Hf O Hf Hf O Hf O Hf O Hf O O O O O Hf O O Hf O O O Hf O O O O O O O O O O O Hf O Hf Gd Gd O O Gd O Gd O O O O O Gd O O B Gd B O O", "tags": "11011001011100100110111101100100010001010000011110010010001101101000101011122212211221222112121122221112122112222112111122112212112121122122111211111111111111111111", "positions_angstrom": [[5.313, 9.512, 10.881], [3.598, 6.808, 9.628], [6.627, 9.704, 5.343], [9.588, 1.412, 10.884], [5.096, 7.337, 20.063], [6.718, 4.893, 7.537], [4.509, 2.993, 8.25], [5.88, 2.929, 9.094], [7.6, 8.615, 7.635], [0.172, 1.35, 12.186], [5.36, 5.606, 11.285], [7.666, 0.768, 13.718], [5.556, 5.339, 5.2], [1.045, 4.351, 5.861], [4.116, 9.922, 9.878], [8.348, 3.036, 8.2], [1.243, 9.675, 5.474], [7.56, 4.548, 10.186], [1.488, 5.195, 11.829], [0.204, 8.68, 6.251], [4.742, 8.114, 11.648], [6.852, 1.234, 12.432], [0.407, 9.794, 15.065], [9.09, 8.394, 9.773], [4.457, 6.346, 7.32], [10.015, 0.319, 9.748], [4.127, 6.642, 11.125], [7.862, 9.688, 6.42], [9.864, 2.401, 6.164], [9.938, 2.913, 10.348], [4.021, 10.445, 8.36], [7.293, 3.114, 5.752], [2.915, 6.08, 5.227], [0.891, 3.316, 9.761], [3.371, 5.82, 8.382], [4.822, 3.277, 6.671], [7.117, 3.914, 8.781], [8.018, 1.337, 11.258], [1.555, 5.878, 6.116], [6.961, 5.819, 10.963], [3.652, 4.265, 8.8], [3.831, 10.454, 5.24], [1.917, 5.953, 7.698], [3.85, 1.557, 8.449], [6.113, 4.17, 6.198], [1.61, 2.158, 12.058], [6.985, 6.948, 9.797], [7.613, 7.601, 19.177], [5.738, 0.002, 12.071], [1.891, 1.73, 6.092], [5.171, 9.845, 7.378], [1.291, 4.804, 10.255], [8.015, 0.734, 6.909], [0.844, 2.901, 6.597], [8.137, 6.829, 13.744], [9.223, 9.119, 5.742], [2.683, 10.059, 7.524], [0.941, 3.118, 8.21], [10.462, 9.233, 9.476], [7.59, 8.338, 9.232], [2.395, 0.167, 6.038], [2.84, 6.162, 11.989], [7.743, 6.078, 12.346], [8.362, 2.306, 6.73], [0.967, 8.799, 10.641], [4.749, 7.971, 5.321], [0.517, 7.113, 5.859], [4.431, 6.442, 5.705], [6.621, 9.403, 9.963], [0.293, 8.938, 7.858], [1.94, 2.279, 10.477], [5.069, 9.499, 5.779], [2.821, 10.002, 16.323], [5.482, 3.325, 17.729], [0.772, 9.01, 19.575], [3.691, 9.073, 21.888], [4.809, 7.324, 22.177], [6.174, 0.321, 23.65], [4.426, 5.789, 14.176], [3.69, 5.578, 21.889], [4.806, 0.323, 22.174], [2.544, 8.876, 13.845], [5.327, 3.863, 15.833], [7.472, 9.067, 23.278], [3.691, 2.075, 21.887], [7.315, 3.491, 18.52], [8.942, 5.57, 21.889], [6.218, 2.067, 21.691], [8.616, 0.317, 23.7], [5.565, 9.801, 15.269], [0.065, 0.395, 16.786], [2.224, 9.071, 23.282], [6.529, 9.116, 19.608], [3.367, 3.825, 23.701], [5.066, 5.448, 17.995], [3.687, 1.618, 15.302], [8.616, 3.816, 23.699], [4.806, 3.826, 22.175], [8.621, 7.319, 23.706], [7.469, 2.066, 23.276], [2.204, 0.273, 14.546], [6.81, 7.544, 14.351], [5.196, 9.221, 18.092], [2.221, 2.073, 23.277], [0.553, 5.481, 18.756], [0.925, 3.824, 23.651], [8.943, 9.067, 21.888], [4.661, 0.246, 16.714], [1.616, 3.717, 18.444], [10.06, 7.319, 22.18], [10.056, 3.818, 22.176], [0.972, 9.062, 21.698], [7.471, 5.568, 23.278], [10.438, 0.309, 20.11], [7.941, 1.52, 18.099], [3.373, 7.326, 23.708], [0.598, 2.215, 19.497], [10.499, 7.19, 19.934], [5.149, 0.749, 20.114], [1.533, 1.088, 18.113], [6.22, 9.065, 21.694], [6.179, 7.319, 23.651], [2.319, 2.602, 16.828], [9.051, 8.158, 13.484], [6.175, 3.822, 23.649], [2.221, 5.574, 23.281], [2.188, 6.446, 18.103], [0.968, 2.067, 21.693], [2.656, 8.827, 19.194], [4.104, 5.46, 16.031], [6.219, 5.569, 21.693], [2.599, 4.28, 15.814], [0.969, 5.567, 21.695], [5.167, 3.266, 20.011], [9.805, 2.094, 17.956], [3.367, 0.325, 23.7], [8.941, 2.066, 21.885], [6.255, 1.523, 17.063], [0.93, 7.318, 23.656], [0.925, 0.323, 23.65], [1.039, 1.709, 15.545], [3.918, 7.555, 18.458], [7.681, 0.187, 19.464], [10.057, 0.318, 22.176], [4.665, 8.052, 14.153], [7.835, 9.601, 14.896], [0.239, 9.081, 17.672], [8.769, 5.886, 14.951], [4.295, 3.248, 13.808], [5.929, 2.524, 12.679], [1.606, 8.055, 16.241], [0.5, 6.7, 15.031], [10.154, 3.968, 20.038], [2.734, 1.405, 12.908], [3.954, 2.067, 17.821], [10.097, 5.713, 17.029], [6.81, 5.676, 19.507], [1.797, 3.741, 12.606], [0.268, 6.024, 12.371], [5.516, 2.008, 20.421], [0.639, 8.097, 12.728], [9.97, 6.066, 15.65], [3.888, 7.472, 16.339], [8.585, 0.211, 16.674]]}, "run_times": ["melt and quench of 2 cells with the learned potential PET-MAD, 64 runs (164 atoms): 2,567 to 9,556 s each on 4 vCPUs (AMD EPYC, Intel Xeon).", "r²SCAN relaxation in VASP, 128 runs (164 atoms): 756 to 5,720 s each on 16 vCPUs (AMD EPYC, Intel Xeon).", "HSE06 single point in VASP, 4 runs (164 atoms): 1,456 to 2,248 s each on 16 vCPUs (AMD EPYC, Intel Xeon)."]}